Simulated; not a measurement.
{"formula": "Mn4AlGe", "space_group": "Pmc2_1", "property": "relaxed structure and formation energy", "method": {"name": "r²SCAN", "program": "dft", "known_error": "On magnetic metals in our tests, it missed measured formation enthalpies by 0.08 eV per atom and volumes by 2% on average. Its competing phases and elements may have used one too. Put on one zero, their energies agreed within 0.13 meV per atom in nine of ten, but about one magnetic run in fifty ended in another state."}, "notes": ["The hull is built from a list of measured and predicted phases of these elements, in the same method. Most of those were relaxed by a learned potential and then loosely by DFT, which in a few left the potential's cell as it was.", "In our tests the cohesive energies of 22 transition metals missed by 0.4 eV per atom on average, and a compound carries its elements' errors in proportion.", "The states at the Fermi level are averaged over about 0.1 eV.", "A label such as Mn1 counts that element's sites, in the structure's order.", "The formation energy is relative to antiferromagnetic δ-Mn (lower in r²SCAN than its usual form), fcc Al and diamond Ge.", "r²SCAN can give a metal moments that are too large, or that the real one lacks, and can choose the wrong order.", "r²SCAN's large moments on Mn made several metals' volumes over 5% too large in our tests."], "structure": {"cell": {"a": 3.874, "b": 8.13, "c": 5.394}, "sites": [["Mn", "2a", 0, -0.0006, 0], ["Mn", "2a", 0, 0.3325, 0.4631], ["Mn", "2b", 0.5, 0.1778, 0.7403], ["Mn", "2b", 0.5, 0.4849, 0.2096], ["Al", "2a", 0, 0.342, 0.9415], ["Ge", "2b", 0.5, 0.159, 0.2376]], "relaxed_in": "r²SCAN", "before_relaxation": {"source": "a guess, made by putting other elements into another crystal's structure, and relaxing or resizing it with learned potentials", "space_group": "Pmc2_1", "cell": {"a": 3.896, "b": 8.115, "c": 5.435}, "sites": [["Mn", "2a", 0, 0.021, 0], ["Mn", "2a", 0, 0.316, 0.4306], ["Mn", "2b", 0.5, 0.186, 0.7299], ["Mn", "2b", 0.5, 0.4783, 0.168], ["Al", "2a", 0, 0.3621, 0.9049], ["Ge", "2b", 0.5, 0.1452, 0.2503]]}}, "values": {"formation_energy_eV_per_atom": -0.172, "energy_above_hull_meV_per_atom": 39, "cohesive_energy_eV_per_atom": 3.57, "band_gap_eV": 0.0, "states_at_fermi_level_per_eV_per_atom": 0.68, "unenhanced_sommerfeld_coefficient_mJ_per_K2_per_mol_of_atoms": 1.61, "density_g_per_cm3": 6.24, "volume_Å3_per_atom": 14.16, "magnetic_order": "antiferromagnetic", "kind_of_order_is_decided_in_this_method": true, "net_moment_μB_per_formula_unit": 0.0, "dimensions_of_bonding": 3, "is_polar": true, "nearest_neighbours_Å": {"Mn–Al": 2.58, "Mn–Ge": 2.65}, "neighbours": {"Mn1": "4 Ge (2 at 2.66 and 2 at 2.72 Å), 7 Mn at 2.70 to 2.80 Å and 1 Al at 2.80 Å [cuboctahedron]", "Mn2": "3 Al (1 at 2.58, 1 at 2.65 and 1 at 2.81 Å), 7 Mn at 2.68 to 2.78 Å and 2 Ge at 2.69 Å [cuboctahedron]", "Mn3": "2 Al at 2.59 Å, 3 Ge (1 at 2.69, 1 at 2.72 and 1 at 2.74 Å) and 7 Mn (2 at 2.74, 3 at 2.75 and 2 at 2.80 Å) [cuboctahedron]", "Mn4": "1 Ge at 2.65 Å, 7 Mn at 2.68 to 2.78 Å and 4 Al (2 at 2.68 and 2 at 2.70 Å) [cuboctahedron]", "Al": "10 Mn at 2.58 to 2.81 Å and 2 Ge at 2.92 Å [cuboctahedron]", "Ge": "10 Mn at 2.65 to 2.74 Å and 2 Al at 2.92 Å [cuboctahedron]"}, "shortest_distances_of_other_pairs_Å": {"Al–Al": 3.72, "Ge–Ge": 3.74}, "lowest_mixture_of_other_formulas": [{"formula": "Mn5Ge2", "space_group": "Ibam", "share_of_atoms": 0.583, "formation_energy_eV_per_atom": -0.169, "structure_is_from": "the Materials Project"}, {"formula": "MnAl", "space_group": "P4/mmm", "share_of_atoms": 0.25, "formation_energy_eV_per_atom": -0.324, "structure_is_from": "the Materials Project"}, {"formula": "Mn3Al", "space_group": "I4/mmm", "share_of_atoms": 0.167, "formation_energy_eV_per_atom": -0.186, "structure_is_from": "our own calculations"}], "energy_above_that_mixture_meV_per_atom": 39}, "notes_on_the_results": {"notes": ["DFT reaches this structure both by itself and after a learned potential has taken the relaxation's first steps. No distortion of lower symmetry was looked for, except any that an order of spins or orbitals brings, so the crystal may be unstable against one.", "Another structure of this formula, one built by analogy with a form of Ni₄AlGe, in space group Pmc2_1 too, lies 5 meV per atom above the crystal, which counts as a tie, and its volume is about 3% smaller."]}, "run_times": {"relaxation_and_ground_state": ["The learned potential PET-OMat, first guess at the structure, which DFT may not use (12 atoms): 7 s on 4 vCPUs (AMD EPYC).", "r²SCAN single point, 7 runs (12 atoms, spin-polarised): from 19 s (48 k-points) to 81 s (240 k-points, light settings) on 4 vCPUs (AMD EPYC), summing to 5.6 min.", "r²SCAN single point, 70 runs (spin-polarised): from 13 s (12 atoms, 252 k-points, light settings) to 86 s (24 atoms, 300 k-points) on 16 vCPUs (AMD EPYC), summing to 31 min.", "r²SCAN relaxation, 13 runs (spin-polarised): from 22 s (12 atoms, 240 k-points, 2 steps) to 1.9 min (12 atoms, 560 k-points, 11 steps) on 16 vCPUs (AMD EPYC), summing to 13 min.", "r²SCAN single point with band energies (12 atoms, 528 k-points, bands at 366 k-points, spin-polarised): 70 s on 16 vCPUs (AMD EPYC).", "Together these used 12 vCPU-hours."]}}